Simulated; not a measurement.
{"formula": "Cd2Re2O7", "space_group": "Fd-3m", "property": "the elastic constants, and the bulk, shear and Young's moduli, in a hybrid", "method": {"name": "small strains in a hybrid, starting from the crystal as relaxed in HSEsol", "program": "dft", "run_in": "HSEsol", "in_general": "The crystal is strained slightly along each independent direction, in the hybrid that relaxed it and its own magnetic order. Each cell's atoms are relaxed on a coarse k-mesh, and r²SCAN's change of stress on a fine one corrects for that, except in a magnetic or correlated insulator, or where a strain nearly closes r²SCAN's gap. The moduli are Hill's means at 0 K. The DFT code relaxes the crystal and each strained cell's atoms, and gives the stresses. Our own scripts combine them and fit the constants.", "caveats": ["Those differ slightly, which adds to the error of any difference between the runs, and can by itself fail a check."]}, "caution": "Some of these results are doubtful; see the notes after them.", "structure": {"origin_choice": 2, "cell": {"a": 10.131}, "sites": [["Cd", "16c", 0, 0, 0], ["Re", "16d", 0.5, 0.5, 0.5], ["O", "8a", 0.125, 0.125, 0.125], ["O", "48f", 0.4304, 0.125, 0.125]], "relaxed_in": "HSEsol", "starting_structure": "a measured one from the Crystallography Open Database"}, "values": {"bulk_modulus_in_GPa": null, "shear_modulus_in_GPa": null, "Young's_modulus_in_GPa": null}, "notes_on_the_results": {"notes": ["There are no reliable elastic constants in HSEsol. A strained cell lies 2.7 meV per atom lower than it would if its stress were linear in the strain, so the stresses give no reliable elastic constants. That can happen where a strain lets an open shell's orbitals or spins settle into another state, or where the crystal is near an instability.", "A linear fit to the stresses all the same gives, in GPa, C₁₁ = 317, C₁₂ = 144, C₄₄ = 91.1 (atoms relaxed under strains of about 2%). Hill's mean of those gives a bulk modulus of 202 GPa and a shear modulus of 89.1 GPa. These numbers may be far off, and don't count as results."]}, "run_times": {"this_calculation": ["r²SCAN relaxation in a fixed cell for the elastic constants, 3 runs (22 atoms, 8×8×8 k-mesh, spin-polarised): from 71 s (3 steps) to 4.4 min (6 steps) on 16 vCPUs, summing to 8.7 min.", "HSEsol relaxation in a fixed cell for the elastic constants, 3 runs (22 atoms, 16 k-points, spin-polarised): from 1.7 min (3 steps) to 6.6 min (7 steps) on 16 vCPUs, summing to 15 min.", "r²SCAN single point for the elastic constants, 5 runs (22 atoms, spin-polarised): from 7 s (16 k-points) to 10 s (3×3×3 k-mesh) on 4 vCPUs (AMD EPYC), summing to 45 s.", "r²SCAN single point for the elastic constants, 3 runs (22 atoms, 8×8×8 k-mesh, spin-polarised): 25 s to 1.8 min each on 16 vCPUs, summing to 3.4 min.", "HSEsol single point for the elastic constants, 2 runs (22 atoms, 3×3×3 k-mesh, spin-polarised): 2.5 to 2.7 min each on 16 vCPUs.", "Together these used 8.6 vCPU-hours."]}}